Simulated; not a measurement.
{"formula": "IrO2", "space_group": "P4_2/mnm", "property": "relaxed structure and ground state", "method": {"name": "RPBE", "program": "dft", "in_general": "The crystal is relaxed with density functional theory in a plane-wave PAW code, using RPBE, a GGA functional, with spin. DFT starts from a learned potential's guess (PET-MAD or PET-OMat) where that lies near the starting structure, and from the starting structure too where the guess goes far. A few collinear magnetic orders are tried wherever a moment survives, and the relaxation keeps the starting symmetry unless such an order lowers it. All this is at 0 K, for perfectly ordered crystals, without zero-point energy, spin–orbit coupling, a Hubbard U or long-range dispersion forces."}, "structure": {"cell": {"a": 4.566, "c": 3.192}, "sites": [["Ir", "2a", 0, 0, 0], ["O", "4f", 0.3082, 0.3082, 0]], "relaxed_in": "RPBE", "starting_structure": "a measured one from the Crystallography Open Database", "before_relaxation": {"space_group": "P4_2/mnm", "cell": {"a": 4.505, "c": 3.159}, "sites": [["Ir", "2a", 0, 0, 0], ["O", "4f", 0.3077, 0.3077, 0]]}}, "values": {"volume_Å3_per_atom": 11.09, "density_g_per_cm3": 11.19, "formation_energy_eV_per_atom": -0.616, "band_gap_eV": 0.0, "magnetic_order": "none"}, "measured": ["Measured at an unlisted temperature: a = 4.505 Å and c = 3.159 Å (Bolzan et al., Acta Crystallographica B, 1997; COD 2101854). The relaxed volume is 3.8% larger. In the measured cell, the relaxed fractional coordinates put every atom within 0.01 Å of its measured place."], "notes_on_the_results": {"notes": ["Relaxed IrO₂: space group P4_2/mnm, 6 atoms in the primitive cell, 11.09 Å³ per atom, 11.19 g/cm³", "Neighbours: Ir has 6 O (2 at 1.99 and 4 at 2.02 Å) [IrO₆ octahedron, angles 76 to 104°]. O has 3 Ir (1 at 1.99 and 2 at 2.02 Å). The shortest Ir–Ir distance is 3.19 Å.", "Formation energy: −0.616 eV per atom, from fcc Ir (space group Fm-3m) and O₂ molecules.", "Magnetism: no moments. No lower state came from starting with parallel or opposed spins. The first, coarse run had moments, which died in the relaxation.", "Band gap (RPBE): none, so it is a metal. The density of states at the Fermi level, averaged over about 0.1 eV, is 0.52 per eV per atom."]}, "run_times": {"this_calculation": ["RPBE single point, 13 runs: from 3 s (6 atoms, 300 k-points, light settings) to 9 s (12 atoms, 192 k-points, spin-polarised, light settings) on 4 vCPUs, summing to 64 s.", "RPBE relaxation, 2 runs (6 atoms, 588 k-points, spin-polarised, 6 steps): 7 s each on 4 vCPUs (AMD EPYC).", "RPBE single point with band energies (6 atoms, 648 k-points, bands at 301 k-points): 4 s on 4 vCPUs (AMD EPYC).", "Together these used 5.5 vCPU-minutes."]}}